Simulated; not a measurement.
{"formula": "TlCeTe2", "space_group": "R-3m", "property": "altermagnetism and spin splitting", "method": {"name": "r²SCAN+rVV10", "program": "dft", "known_error": "Its classing of a given order agreed with a second analysis for all 137 antiferromagnets in our tests, so it is as sure as the calculated order and structure."}, "notes": ["These values belong to the calculated collinear order, which may well not be the real one, and another order would have others.", "The values leave out spin–orbit coupling.", "The remaining notes are on the crystal's structure and ground state.", "r²SCAN leaves the 4f electron of trivalent Ce at the Fermi level, which can make an insulator a metal. A partly filled 4f shell has several states in r²SCAN, and a calculation can end in one that is up to 0.1 eV per atom above the lowest.", "r²SCAN+rVV10 can choose the wrong magnetic order, or give one to a crystal that really has none."], "caution": "The crystal's structure or ground state is in some doubt; see the notes after the results.", "values": {"is_altermagnet": false, "largest_spin_moment_within_a_sphere_μB": 1.05}, "structure": {"cell": {"a": 4.591, "c": 24.121}, "sites": [["Tl", "3a", 0, 0, 0], ["Ce", "3b", 0, 0, 0.5], ["Te", "6c", 0, 0, 0.2411]], "relaxed_in": "r²SCAN+rVV10", "starting_structure": "a calculated one from the Open Quantum Materials Database"}, "ground_state": {"method": "r²SCAN+rVV10", "program": "dft", "energy_above_hull_meV_per_atom": 0, "magnetic_order": "antiferromagnetic"}, "notes_on_the_results": {"notes": ["In the calculated order, spins are opposed in 2/3 of the Ce–Ce pairs at 4.59 Å. The real crystal's pattern can be another.", "It isn't an altermagnet, since a translation takes one spin's atoms to the other's, which makes the two spins' bands the same at every k-point. None of the orders that were searched is one.", "The remaining notes are on the crystal's structure and ground state.", "Beside the open 4f shell of trivalent Ce, the gap in r²SCAN+rVV10 usually opens at the 4f levels, and one of this size was typically a third of HSE06's in our tests."]}}